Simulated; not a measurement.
{"material": "amorphous Co₆₈B₂₆Ta₆", "nominal_atomic_percent": {"B": 26.0, "Co": 68.0, "Ta": 6.0}, "how_its_cells_were_made": "The learned potential PET-OMat-S 1.0 cooled 4 melts of about 100 atoms (starting temperature 2500 to 2700 K) at 70 to 75 K/ps, with its pressure corrected to DFT's, to 45% of their starting temperature, and then to 300 K in a few ps. VASP, in r²SCAN at one k-point, with collinear spin from a ferromagnetic start, then relaxed each glass's atoms and volume at 0 K. So fast a quench leaves more disorder than a real glass has, and the composition may really crystallise or unmix.", "cell": "Number 4 of 4. One cell's values scatter about the glass's.", "atoms_in_the_cell": {"B": 26, "Co": 68, "Ta": 6}, "structure": {"method": "A learned potential's quench, relaxed in r²SCAN by VASP.", "cubic_cell_side_angstrom": 9.907, "positions_angstrom": {"B": [[9.88, 7.27, 0.36], [8.59, 2.91, 2.98], [3.15, 3.2, 4.16], [3.04, 1.74, 7.73], [8.95, 7.04, 4.3], [5.08, 7.3, 2.14], [7.68, 0.28, 9.44], [4.57, 8.74, 8.48], [5.01, 1.93, 7.61], [0.96, 7.81, 7.48], [2.3, 2.11, 9.41], [4.06, 6.01, 2.96], [3.11, 7.87, 9.48], [0.96, 0.2, 4.6], [0.57, 5.28, 2.45], [5.91, 1.58, 2.41], [8.04, 2.95, 6.89], [3.75, 4.73, 9.29], [6.59, 5.34, 4.22], [7.71, 8.39, 6.86], [8.81, 9.86, 2.36], [3.23, 5.65, 7.34], [4.97, 0.46, 5.08], [0.54, 4.81, 8.33], [5.93, 6.8, 0.54], [2.53, 8.91, 0.96]], "Co": [[1.1, 0.98, 0.77], [6.74, 0.08, 1.33], [4.69, 4.57, 4.33], [8.49, 5.11, 3.47], [5.69, 8.12, 6.93], [2.16, 2.17, 2.85], [0.73, 5.95, 4.42], [2.44, 4.79, 3.01], [6.74, 8.33, 9.2], [1.02, 1.23, 8.03], [4.67, 1.96, 3.83], [6.73, 9.17, 5.07], [0.37, 3.04, 9.47], [2.45, 4.37, 5.62], [0.61, 3.63, 4.33], [0.17, 3.27, 6.88], [7.3, 6.76, 5.42], [1.54, 9.47, 6.49], [6.31, 1.84, 5.83], [4.03, 8.52, 5.24], [9.48, 7.73, 6.11], [2.94, 0.3, 4.17], [5.38, 7.07, 4.08], [4.76, 4.27, 7.54], [0.35, 3.36, 1.95], [4.65, 6.67, 8.72], [7.43, 1.02, 3.64], [8.49, 4.35, 8.44], [8.65, 1.56, 1.15], [7.93, 6.5, 0.54], [3.02, 7.77, 7.31], [1.8, 6.93, 1.37], [3.06, 0.14, 9.1], [6.89, 0.3, 7.45], [9.1, 9.22, 8.12], [3.32, 8.09, 2.81], [1.52, 8.13, 4.54], [8.62, 1.78, 8.55], [3.92, 6.04, 0.97], [1.27, 5.94, 6.79], [5.83, 4.75, 9.76], [2.13, 6.1, 9.04], [5.23, 9.48, 3.2], [3.05, 6.44, 4.77], [4.21, 2.7, 9.34], [5.47, 0.58, 9.21], [4.23, 0.24, 6.95], [9.16, 9.03, 4.08], [8.89, 8.93, 0.66], [6.56, 2.94, 8.24], [6.14, 5.56, 2.24], [4.64, 8.53, 0.67], [6.66, 3.37, 3.34], [8.41, 2.92, 4.95], [2.35, 3.74, 7.98], [6.28, 2.34, 0.65], [2.32, 3.88, 0.65], [3.98, 2.56, 6.02], [4.87, 6.11, 6.2], [9.45, 6.71, 8.42], [0.17, 5.31, 0.43], [1.15, 9.27, 2.48], [6.63, 4.29, 5.98], [9.65, 7.12, 2.4], [8.99, 5.17, 6.0], [1.18, 8.55, 9.3], [9.85, 1.41, 3.4], [1.73, 1.92, 5.61]], "Ta": [[7.31, 7.95, 2.65], [6.99, 6.14, 7.86], [4.52, 3.67, 1.88], [7.97, 4.04, 1.0], [9.0, 0.74, 6.01], [3.8, 0.9, 1.49]]}}, "density": {"method": "The volume that VASP's r²SCAN gave after the learned potential's quench.", "known_error": "Against 31 measured amorphous metals it was 3% high on average, and its root-mean-square error in a change was 9%.", "g_per_cm3": 9.18}}